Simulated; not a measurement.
{"formula": "GaTeF", "space_group": "Pm", "property": "effective masses", "method": {"name": "r²SCAN+rVV10 without spin–orbit coupling or phonons, as the bare bands' conductivity masses, averaged over each edge's carriers at 300 K", "program": "The DFT code and BoltzTraP2 26.3.1", "known_error": "In our tests against HSE06 with spin–orbit coupling, r²SCAN's mean masses were 8% off for the electrons of 12 semiconductors and 13% off for the holes of nine, which were mostly too light."}, "notes": ["The layers lie in the bc plane.", "A carrier's mass is the harmonic mean over directions.", "The distance to the next band is the least at one k-point, among the states within 0.1 eV of the edge.", "Spin–orbit coupling on its heavy atoms can change the masses markedly.", "Coordinates of k are in the reciprocal axes of the conventional cell.", "The remaining notes are on the crystal's structure and ground state.", "The gap in r²SCAN+rVV10 is typically 20 to 30% too narrow, by our tests.", "With spin–orbit coupling a gap in r²SCAN+rVV10 is usually too narrow, so it needn't be nearer the real one than the gap without."], "caution": "The crystal's structure or ground state is in some doubt; see the notes after the results.", "structure": {"cell": {"a": 5.238, "b": 4.129, "c": 6.545, "beta": 105.33}, "sites": [["Ga", "1a", 0, 0, 0], ["Ga", "1b", 0.1374, 0.5, 0.5249], ["Te", "1a", 0.8468, 0, 0.3501], ["Te", "1b", 0.2873, 0.5, 0.9383], ["F", "1a", 0.6996, 0, 0.7894], ["F", "1b", 0.4294, 0.5, 0.433]], "relaxed_in": "r²SCAN+rVV10", "starting_structure": "a calculated one from the Alexandria database"}, "values": {"electron_mass_mₑ": 0.37, "electron_masses_by_direction_mₑ": {"along b": 0.14, "at 8° from [10−1]": 1.8, "at 5° from [101]": 2.2}, "electron_mass_within_layers_mₑ": 0.26, "electron_density_of_states_mass_mₑ": 1.2, "effective_density_of_conduction_states_at_300_K_per_cm3": 3.1e+19, "conduction_bottom_at": "near k = (0.12, 0, 0.01)", "distance_to_the_next_conduction_band_eV": 0.24, "hole_mass_mₑ": 0.53, "hole_masses_by_direction_mₑ": {"along b": 0.24, "at 4° from the normal to the ab plane": 1.0, "at 4° from a": 1.8}, "hole_mass_within_layers_mₑ": 0.4, "hole_density_of_states_mass_mₑ": 0.7, "effective_density_of_valence_states_at_300_K_per_cm3": 1.5e+19, "valence_top_at": "Γ", "distance_to_the_next_valence_band_eV": 0.07}, "ground_state": {"method": "r²SCAN+rVV10", "program": "dft", "energy_above_hull_meV_per_atom": 112, "magnetic_order": "none"}, "notes_on_the_results": {"notes": ["The remaining notes are on the crystal's structure and ground state.", "The crystal's relaxation moved far from the starting structure."]}, "run_times": {"this_property": ["r²SCAN+rVV10 single point with band energies, 2 runs (6 atoms, 72 k-points): 7 s (bands at 2 k-points) and 14 s (bands at 109 k-points) on 4 vCPUs (AMD EPYC).", "r²SCAN+rVV10 single point with band energies, 4 runs (6 atoms, 72 k-points): from 7 s (bands at 244 k-points) to 10 s (bands at 274 k-points) on 16 vCPUs, summing to 34 s.", "BoltzTraP2, band interpolation and Boltzmann transport (6 atoms, 4 bands, 599 irreducible k-points): 8 s on 4 vCPUs (AMD EPYC).", "Together these used 11 vCPU-minutes."]}}